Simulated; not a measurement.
{"formula": "NiTi4S8", "space_group": "C2/m", "property": "surface energy and work function", "of": {"face": "(0 0 1)", "terminations": ["2 S, with NiTi2 at 0.98 Å beneath it as cut", "2 S, with 2 Ti at 1.00 Å beneath it as cut"]}, "method": {"name": "r²SCAN on a slab", "program": "dft", "known_error": "In our r²SCAN tests on four faces of Fe and Ni, work functions were 0.25 to 1.0 eV too low, and Fe's mean surface energy matched measurement; other magnets' are untested."}, "notes": ["The slab was started in the crystal's magnetic order, and no other was tried at the face.", "The surface stress is rough: in our test on one face of a metal, it went from 0.8 to 1.9 N/m with the mesh and the thickness.", "The moments are sizes, for each element's outermost atoms, however deep those lie. Each is within a sphere whose radius is about 0.4 of its atom's shortest bond, so a change in that bond at the face changes the value by that alone.", "The cut breaks 10.3 Ti–S (2.39 to 2.45 Å) and 2.6 Ni–S (2.41 Å) bonds per nm², for the two new faces together.", "The slab's two sides differ, so its energy and stress are their means, and any pair of numbers is in the order of the terminations.", "The slab is bare and stoichiometric. A learned potential (PET-OMat) chose its cut and starting positions, from which r²SCAN relaxed it, with its middle held. A reconstruction may have been missed, and no other thickness was tried.", "The remaining notes are on the crystal's structure and ground state.", "Without a U, r²SCAN can turn an insulating sulfide or selenide with moments into a metal, as r²SCAN did GaV₄S₈ in our tests, though most such metals had no gap in HSE06 either.", "r²SCAN can give a metal moments that are too large, or that the real one lacks, and can choose the wrong order."], "structure": {"cell": {"a": 11.407, "b": 6.83, "c": 8.161, "beta": 133.81}, "sites": [["Ni", "2a", 0, 0, 0], ["Ti", "4h", 0, 0.2586, 0.5], ["Ti", "4i", 0.2599, 0, 0.0029], ["S", "4i", 0.0334, 0, 0.3257], ["S", "4i", 0.4551, 0, 0.6643], ["S", "8j", 0.2067, 0.2446, 0.1669]], "relaxed_in": "r²SCAN", "starting_structure": "a calculated one from the Materials Project", "slab": {"atoms": 26, "thickness_A": 11.8, "surface_cell": {"a": 6.65, "b": 6.65, "gamma": 118.2}}}, "values": {"mean_surface_energy_J_per_m2": 0.6, "work_function_eV": [5.24, 5.76], "mean_tensile_surface_stress_averaged_over_directions_N_per_m": 0.8, "outer_atoms_move_out_from_slab_middle_A": [{"S": 0.06}, {"S": {"least": 0.14, "greatest": 0.34}}], "moment_within_spheres_of_topmost_atoms_μB": [{"Ni": 0.8}, {"Ni": 1.0}], "their_moment_within_spheres_in_the_crystal_μB": [{"Ni": 0.98}, {"Ni": 0.98}]}, "ground_state": {"method": "r²SCAN", "program": "dft", "energy_above_hull_meV_per_atom": 0, "magnetic_order": "antiferromagnetic"}, "run_times": {"this_property": ["The learned potential PET-OMat, first guess at the structure, which DFT may not use (26 atoms): 11 s on 4 vCPUs (AMD EPYC).", "The learned potential PET-OMat, screening and relaxations of candidate slabs, 4 runs: from 1.8 min (at most 96 atoms, 1 face) to 3.9 min (at most 96 atoms, 6 faces) on 16 vCPUs, summing to 11 min.", "r²SCAN relaxation in a fixed cell, 5 runs (spin-polarised, cell with vacuum): from 85 s (26 atoms, 36 k-points, 6 steps) to 8.4 min (78 atoms, 18 k-points, 6 steps) on 16 vCPUs (AMD EPYC), summing to 25 min.", "r²SCAN single point, 7 runs (spin-polarised): from 1.7 min (26 atoms, 81 k-points, cell with vacuum) to 4.3 min (52 atoms, 40 k-points, cell with vacuum) on 16 vCPUs (AMD EPYC), summing to 21 min.", "r²SCAN single point (78 atoms, 32 k-points, spin-polarised, cell with vacuum): 5.8 min on 32 vCPUs (AMD EPYC).", "Together these used 18 vCPU-hours.", "These runs were for 5 cuts of its faces together."]}}